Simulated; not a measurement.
{"formula": "SrCaCu2H6", "space_group": "C2/c", "property": "effective masses", "method": {"name": "r²SCAN without spin–orbit coupling or phonons, as the bare bands' conductivity masses, averaged over each edge's carriers at 300 K", "program": "The DFT code and BoltzTraP2 26.3.1"}, "notes": ["A carrier's mass is the harmonic mean over directions.", "The distance to the next band is the least at one k-point, among the states within 0.1 eV of the edge.", "Coordinates of k are in the reciprocal axes of the conventional cell.", "The remaining notes are on the crystal's structure and ground state.", "The gap in r²SCAN is typically 20 to 30% too narrow, by our tests."], "caution": "Some of these results are doubtful; see the notes after them.", "structure": {"cell": {"a": 8.829, "b": 9.783, "c": 5.801, "beta": 105.58}, "sites": [["Sr", "4e", 0, 0.1645, 0.25], ["Ca", "4e", 0, 0.5993, 0.25], ["Cu", "8f", 0.2255, 0.0926, 0.7867], ["H", "8f", 0.0868, 0.3934, 0.139], ["H", "8f", 0.1465, 0.2302, 0.6654], ["H", "8f", 0.1851, 0.0183, 0.0323]], "relaxed_in": "r²SCAN", "starting_structure": "a calculated one from the Alexandria database"}, "values": {"electron_mass_mₑ": 0.38, "electron_masses_by_direction_mₑ": {"at 3° from c": 0.22, "along b": 0.48, "at 3° from the normal to the bc plane": 0.85}, "electron_density_of_states_mass_mₑ": 0.43, "effective_density_of_conduction_states_at_300_K_per_cm3": 7.2e+18, "conduction_bottom_at": "zone-boundary point k = (0, 1, 0)", "distance_to_the_next_conduction_band_eV": 1.27, "hole_mass_mₑ": 0.65, "hole_masses_by_direction_mₑ": {"at 2° from the normal to the bc plane": 0.27, "at 2° from c": 1.8, "along b": 2.3}, "hole_density_of_states_mass_mₑ": 0.97, "effective_density_of_valence_states_at_300_K_per_cm3": 2.4e+19, "valence_top_at": "Γ", "distance_to_the_next_valence_band_eV": 0.16}, "ground_state": {"method": "r²SCAN", "program": "dft", "energy_above_hull_meV_per_atom": 62, "magnetic_order": "none"}, "notes_on_the_results": {"notes": ["The gap of these bands, 1.13 eV, is well under HSE06's with spin–orbit coupling, 2.01, so a light band's mass is probably too light."], "on_the_method": {"known_error": "These bands' gap is far from HSE06's, which our tests don't cover, and a light band's mass can then be off by a factor of two or more."}}, "run_times": {"this_property": ["r²SCAN single point with band energies, 5 runs (20 atoms, 40 k-points): from 9 s (bands at 89 k-points) to 23 s (bands at 294 k-points) on 16 vCPUs (Intel Xeon), summing to 74 s.", "BoltzTraP2, band interpolation and Boltzmann transport (20 atoms, 3 bands, 605 irreducible k-points): 7 s on 4 vCPUs (AMD EPYC).", "Together these used 20 vCPU-minutes."]}}